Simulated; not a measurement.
{"formula": "HfZrO4", "space_group": "I4_1md", "property": "quasiparticle band gap", "method": {"name": "G₀W₀ from r²SCAN, without phonons or spin–orbit coupling, but for the values that name the coupling", "program": "dft", "known_error": "In our tests on 47 oxides of early transition metals, G₀W₀ from r²SCAN was nearly always too wide: by 0.3 eV on average against ten band gaps, and by 1.2 against 37 edges of absorption. With Ti, V or Cr that is probably partly because our basis is incomplete."}, "notes": ["For the gap with spin–orbit coupling, each band edge is moved as the coupling moves it in r²SCAN.", "Excitons absorb light below this gap: by some tens of meV in a covalent semiconductor, by up to several tenths of an eV in an oxide, and by 1 to 4 eV where molecular ions or separate groups, such as NO₂⁻ or VO₄³⁻, hold them.", "The DFT code gives the quasiparticle levels, and our own scripts extrapolate them in plane waves and k-points and interpolate them onto a denser mesh of k-points.", "Coordinates of k are in the reciprocal axes of the conventional cell."], "caution": "Some of these results are doubtful; see the notes after them.", "structure": {"cell": {"a": 6.863, "c": 6.478}, "sites": [["Hf", "4a", 0, 0, 0], ["Zr", "4a", 0, 0, 0.5], ["O", "8b", 0, 0.1942, 0.7518], ["O", "8b", 0, 0.195, 0.2479]], "relaxed_in": "r²SCAN", "starting_structure": "a calculated one from the Alexandria database"}, "values": {"band_gap_eV": 5.97, "gap_type": "direct, or nearly so", "valence_top_at": "Γ", "conduction_bottom_at": "Γ", "least_direct_gap_eV": 5.97, "numerical_error_eV": 0.09, "quasiparticle_weight_at_valence_top": 0.77, "quasiparticle_weight_at_conduction_bottom": 0.82, "gap_between_the_same_states_in_r²SCAN_eV": 4.37, "gap_between_the_same_states_with_bare_exchange_eV": 14.9, "band_gap_with_spin_orbit_eV": 5.95, "gap_type_with_spin_orbit": "indirect, but nearly direct", "conduction_bottom_with_spin_orbit_at": "zone-boundary point k = (0.5, 0.5, 0)", "least_direct_gap_with_spin_orbit_eV": 5.98}, "ground_state": {"method": "r²SCAN", "program": "dft", "energy_above_hull_meV_per_atom": 52, "band_gap_eV": 4.34, "band_gap_with_spin_orbit_eV": 4.34, "magnetic_order": "none"}, "notes_on_the_results": {"notes": ["Other k-points, in another valley or along a flat band, lie so near an edge in energy that whether the gap is direct is too close to tell. Taken at face value, the conduction band is about as high at the zone-boundary point k = (0.5, 0.5, 0) as at Γ.", "On 45 k-points, with the screening and the empty bands cut off at 100 eV, G₀W₀'s gap is an unconverged 5.57 eV. Extrapolating the mesh, from 24 and 45 points, changes that by +0.02 eV. Extrapolating the basis, by runs with harder PAW files and cutoffs of up to 260 eV on a coarser mesh, and by a remainder that is fitted to higher cutoffs in small cells, changes it by +0.38 eV. The numerical error is about ±0.09 eV, mostly from the basis.", "Spin–orbit coupling changes r²SCAN's gap by under 0.02 eV.", "The remaining notes are on the crystal's structure and ground state.", "Another structure of this formula, one from the Materials Project in space group I4_1md too but with its atoms arranged differently, lies 14 meV per atom below the crystal."]}, "run_times": {"this_property": ["G₀W₀@r²SCAN quasiparticle energies with their ground state, 6 runs (12 atoms): from 11 s (4 k-points, 408 bands, 100 eV screening cutoff) to 2.4 min (4 k-points, 1,514 bands, 260 eV screening cutoff) on 4 vCPUs (AMD EPYC), summing to 5.7 min.", "r²SCAN single point with band energies (12 atoms, 4×4×4 k-mesh, bands at 12 k-points): 10 s on 4 vCPUs (AMD EPYC).", "r²SCAN+SOC single point with band energies (12 atoms, 4×4×4 k-mesh, with a search for the band edges over many further k-points): 9 s on 16 vCPUs (AMD EPYC).", "Together these used 26 vCPU-minutes."]}}